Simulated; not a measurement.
{"formula": "Zn2Sn", "space_group": "Imm2", "property": "relaxed structure and formation energy", "method": {"name": "r²SCAN", "program": "dft", "known_error": "On alloys and other crystals with few anions or none in our tests, it missed measured formation enthalpies by 0.05 eV per atom and volumes by 1.5% on average. Its competing phases and elements may have used any of our builds. Put on one zero, their energies agreed within 0.13 meV per atom in nine of ten, but about one magnetic run in fifty ended in another state."}, "notes": ["The values with spin–orbit coupling rest on a further run, with no atom moved. All the others leave it out.", "The hull is built from a list of measured and predicted phases of these elements, in the same method. Most of those were relaxed by a learned potential and then loosely by DFT, which in a few left the potential's cell as it was.", "The states at the Fermi level are averaged over about 0.1 eV.", "A label such as Zn1 counts that element's sites, in the structure's order.", "The formation energy is relative to hcp Zn and grey Sn.", "r²SCAN puts grey tin, the reference for Sn, about 0.1 eV per atom too far below white tin, the metal (against the real difference in Mehl et al., arXiv:2010.07168). So a metal's formation energy can be about 0.1 eV too high for each Sn atom, as our fit to measured intermetallics also finds, with a wide scatter. That changes its energy above the hull only where elemental Sn is a competing phase."], "structure": {"cell": {"a": 4.251, "b": 11.808, "c": 4.657}, "sites": [["Zn", "2a", 0, 0, 0], ["Zn", "2b", 0, 0.5, 0.1745], ["Zn", "4d", 0, 0.1137, 0.5037], ["Sn", "4d", 0, 0.3366, 0.6371]], "relaxed_in": "r²SCAN", "before_relaxation": {"source": "a calculated one from the Alexandria database", "space_group": "P1", "cell": {"a": 4.453, "b": 4.592, "c": 6.705, "alpha": 108.88, "beta": 108.61, "gamma": 90.36}, "sites": [["Zn", "1a", 0, 0, 0], ["Zn", "1a", 0.11, 0.6066, 0.2283], ["Zn", "1a", 0.4961, 0.3394, 0.9995], ["Zn", "1a", 0.8778, 0.3878, 0.7689], ["Sn", "1a", 0.3372, 0.711, 0.6774], ["Sn", "1a", 0.6656, 0.024, 0.3263]]}}, "values": {"formation_energy_eV_per_atom": 0.094, "energy_above_hull_meV_per_atom": 94, "cohesive_energy_eV_per_atom": 1.97, "band_gap_eV": 0.0, "states_at_fermi_level_per_eV_per_atom": 0.27, "unenhanced_sommerfeld_coefficient_mJ_per_K2_per_mol_of_atoms": 0.63, "density_g_per_cm3": 7.09, "volume_Å3_per_atom": 19.48, "magnetic_order": "none", "formation_energy_with_spin_orbit_eV_per_atom": 0.095, "band_gap_with_spin_orbit_eV": 0.0, "states_at_fermi_level_with_spin_orbit_per_eV_per_atom": 0.27, "dimensions_of_bonding": 3, "is_polar": true, "nearest_neighbours_Å": {"Zn–Zn": 2.61, "Zn–Sn": 2.71}, "neighbours": {"Zn1": "6 Zn (2 at 2.61, 2 at 2.67 and 2 at 2.70 Å) and 4 Sn at 2.94 Å", "Zn2": "6 Zn (2 at 2.61 and 4 at 2.64 Å) and 4 Sn (2 at 2.89 and 2 at 3.16 Å)", "Zn3": "5 Zn at 2.64 to 2.70 Å and 3 Sn (1 at 2.71 and 2 at 2.79 Å)", "Sn": "7 Zn at 2.71 to 3.16 Å"}, "shortest_distances_of_other_pairs_Å": {"Sn–Sn": 3.76}, "lowest_mixture_of_other_formulas": [{"formula": "Zn", "share_of_atoms": 0.667}, {"formula": "Sn", "share_of_atoms": 0.333}], "energy_above_that_mixture_meV_per_atom": 94}, "notes_on_the_results": {"notes": ["DFT reaches this structure both by itself and after a learned potential has taken the relaxation's first steps. No distortion of lower symmetry was looked for, except any that an order of spins or orbitals brings, so the crystal may be unstable against one.", "The crystal's relaxation began in space group P1 with 6 atoms in the primitive cell, and ended within 0.03 Å of the higher symmetry of space group Imm2.", "Another structure of this formula, one built by analogy with a form of Mg₂Sn, in space group Fm-3m, lies 62 meV per atom above the crystal.", "No lower state came from starting with parallel spins."]}, "run_times": {"relaxation_and_ground_state": ["The learned potential PET-MAD, first guess at the structure, which DFT may not use (6 atoms): 13 s on 4 vCPUs (AMD EPYC).", "r²SCAN single point, 3 runs (6 atoms): from 17 s (84 k-points, spin-polarised) to 23 s (96 k-points, spin-polarised) on 4 vCPUs (AMD EPYC), summing to 60 s.", "r²SCAN single point, 2 runs (6 atoms, 336 k-points, spin-polarised, light settings): 14 to 21 s each on 16 vCPUs.", "r²SCAN relaxation, 3 runs (6 atoms): from 9 s (120 k-points, 6 steps) to 33 s (864 k-points, 6 steps) on 16 vCPUs, summing to 58 s.", "r²SCAN single point with band energies (6 atoms, 420 k-points, bands at 944 k-points): 19 s on 16 vCPUs (AMD EPYC).", "r²SCAN single point with density of states (6 atoms, 210 k-points, 1,680-point k-mesh for the density of states): 12 s on 16 vCPUs (AMD EPYC).", "r²SCAN+SOC single point with density of states (6 atoms, 210 k-points, 1,680-point k-mesh for the density of states): 48 s on 16 vCPUs (AMD EPYC).", "Together these used 51 vCPU-minutes."]}}